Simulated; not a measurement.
{"material": "amorphous Si₇₆B₂₄ oxide", "nominal_atomic_percent": {"B": 8.33, "O": 65.28, "Si": 26.39}, "how_its_cells_were_made": "The learned potential PET-MAD-S 1.6 cooled 6 melts of about 98 atoms (starting temperature 4500 K) at 120 K/ps, with its pressure corrected to DFT's, to 45% of their starting temperature, and then to 300 K in a few ps. VASP, in r²SCAN+rVV10 without spin, then relaxed each glass's atoms and volume at 0 K. Springs kept the hot anions from pairing. So fast a quench leaves more disorder than a real glass has, and the composition may really crystallise or unmix.", "caution": "Some of these results are doubtful; see the notes after them.", "cells": 6, "density": {"method": "The volume that VASP's r²SCAN+rVV10 gave after the learned potential's quench.", "known_error": "It was 4% from the measured density (root mean square) in 45 oxide glasses and dense films.", "g_per_cm3": 2.17}, "thermal_conductivity": {"method": "Calculated by the harmonic theory of Allen and Feldman, in r²SCAN+rVV10 without spin, by our plane-wave PAW DFT code. That relaxed each cell's atoms again at its volume, to 0.003 eV/Å, and found its force constants by perturbation theory, at 500 eV and Γ. They were interpolated to 4×4×4 wavevectors, with the long-ranged forces of the Born charges. A mode's diffusivity sums its couplings to the others by the heat flux, and we gave that sum's delta function a Gaussian's standard deviation of 1.6 to 1.7 meV, which is four spacings of the lower half of the modes. The modes have Bose–Einstein statistics, and the structure is frozen at every temperature. Anharmonicity, the long free paths of sound waves, any electrons' heat and a film's interfaces are left out.", "known_error": "It usually reads low, and it failed its check on films. For about 55 bulk oxide glasses at room temperature, it gave a median 0.8 of the measured value, and 0.65 to 1.1 for eight in ten. About a quarter of those were measured as diffusivities, which we multiplied by our own heat capacities. For 19 oxide and nitride films the median was 0.8 too, but that range was 0.5 to 1.6, and it predicted the changes between one laboratory's films no better than assuming none. In–Zn and In–Ga–Zn oxides read 0.45 to 0.75, and no oxide of Hf or Zr could be checked. Other temperatures are nearly unchecked, and the cold values can be much lower still, as Si₃N₄'s was at 100 K.", "numerical_tests": "In tests on three to fourteen oxide cells each, other k-points, a higher cutoff or HSE06 moved the value at 300 K by under 2%. Twice the atoms moved Al₂O₃'s by 2%, and SiO₂'s by −1 ± 8%. VASP's force constants, with our own sum, agreed within 3% in two cells.", "at_300_k_w_per_m_k": 0.846, "its_standard_error_over_the_cells": 0.04, "by_cell_at_300_k_w_per_m_k": {"1": 0.97, "2": 0.875, "3": 0.858, "4": 0.703, "5": 0.86, "6": 0.808}, "thermal_diffusivity_at_300_k_mm2_per_s": 0.516, "by_temperature_w_per_m_k": {"100 K": 0.419, "150 K": 0.581, "200 K": 0.697, "250 K": 0.781, "300 K": 0.846, "400 K": 0.936, "500 K": 0.995, "600 K": 1.03}}, "minimum_thermal_conductivity": {"method": "Cahill and Pohl's formula, for comparison, with the speeds of sound from Voigt's averages of VASP's r²SCAN+rVV10 elastic constants. For those a learned potential proposed how the ions follow a strain.", "known_error": "For about 75 oxides and nitrides, the value at 300 K was a median 1.0 times the measured one, and 0.7 to 1.6 for eight in ten. Such cells' Young's moduli average about a fifth under the measured ones, so the speeds are probably a tenth low.", "longitudinal_and_transverse_speeds_km_per_s": [5.63, 3.34], "at_300_k_w_per_m_k": 1.0, "at_high_temperature_w_per_m_k": 1.2}, "thermodynamics": {"method": "Our harmonic sums over the same r²SCAN+rVV10 modes of our DFT code, at constant volume.", "known_error": "They weren't checked against measurements. They leave out anharmonicity, expansion, the glass transition and the configurational entropy.", "heat_capacity_j_per_g_k": {"100 K": 0.271, "150 K": 0.421, "200 K": 0.55, "250 K": 0.661, "300 K": 0.757, "400 K": 0.906, "500 K": 1.01, "600 K": 1.09}, "vibrational_entropy_at_300_k_j_per_k_and_mole_of_atoms": 13.7, "zero_point_energy_mev_per_atom": 110.0}, "vibrations": {"method": "Our sums over the same harmonic r²SCAN+rVV10 modes and Allen–Feldman diffusivities of our DFT code, with the cells pooled. A participation ratio is 1 where all atoms share a mode's energy equally.", "known_error": "They weren't checked against measurements. In four cells of various glasses, VASP's wavenumbers agreed within about 5 cm⁻¹ (root mean square). So small a cell describes the lowest band poorly, and overstates a localised mode's participation ratio.", "columns": ["per cent of the modes", "their mean diffusivity in mm²/s", "per cent of the conductivity at 300 K", "their mean participation ratio at Γ", "per cent of the infrared intensity at Γ, by the Born charges of every cell"], "by_wavenumber_per_cm": {"0 to 100": [6.5, 0.88, 19.4, 0.46, 0.0], "100 to 200": [10.7, 0.743, 25.9, 0.48, 0.1], "200 to 300": [10.7, 0.601, 19.5, 0.46, 0.5], "300 to 400": [12.1, 0.471, 15.4, 0.47, 2.9], "400 to 500": [10.7, 0.337, 8.5, 0.44, 7.7], "500 to 600": [5.6, 0.259, 2.9, 0.38, 2.9], "600 to 700": [6.5, 0.31, 3.2, 0.28, 3.1], "700 to 800": [5.9, 0.324, 2.4, 0.3, 3.1], "800 to 900": [5.9, 0.15, 0.9, 0.22, 5.3], "900 to 1000": [5.1, 0.08, 0.3, 0.14, 7.9], "1000 to 1100": [6.8, 0.161, 0.6, 0.17, 30.0], "1100 to 1200": [6.7, 0.252, 0.7, 0.19, 16.3], "1200 to 1300": [2.2, 0.152, 0.1, 0.12, 3.1], "1300 to 1400": [2.9, 0.195, 0.1, 0.07, 11.7], "1400 to 1500": [1.6, 0.216, 0.1, 0.07, 4.7], "1500 to 1600": [0.2, 0.034, 0.0, 0.02, 0.5], "2000 to 2100": [0.1, 0.005, 0.0, 0.02, 0.2]}}, "dielectric_response": {"method": "Perturbation theory in r²SCAN+rVV10 by our DFT code, on a shifted 2×2×2 mesh, with the ions' part from the harmonic modes at Γ. One soft mode can dominate that part in a cell, so these are medians over every cell.", "known_error": "These weren't themselves checked against measurements. In 356 oxide cells both constants were a median 2% above those of a method in VASP, whose static constant erred by about 25% against measured oxides. That one was 1.6 to 1.8 times too high for five of nine films with much La or Zr, and only 0.4 to 0.6 of the four highest measured constants, those of Nb₂O₅, SrTa₂O₆, LaLuO₃ and a bismuth borate.", "electronic_dielectric_constant": 2.17, "static_dielectric_constant": 3.78, "mean_born_charges_e": {"B": 2.24, "O": -1.6, "Si": 3.23}}, "notes_on_the_results": {"caution": ["In these cells, as last relaxed in r²SCAN+rVV10 by our DFT code, boron has only two neighbours within 2 Å at 1 of 48 sites. The learned potential's fast quench often leaves such atoms, which a real glass needn't have. In r²SCAN+rVV10, cells with them typically have a harmonic mode at 1,800 to 2,100 cm⁻¹, which cells without them lack."]}, "run_times": ["r²SCAN+rVV10 relaxation, perturbation theory with a field and Allen–Feldman sums in our DFT code, 6 runs (98 atoms): 346 to 584 s each on 16 vCPUs (AMD EPYC)."]}